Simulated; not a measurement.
{"formula": "NbCoAl5", "space_group": "P4/mmm", "property": "optical response and colour of a metal", "method": {"name": "r²SCAN", "program": "dft", "known_error": "In our tests on 21 metals, its reflectance near 633 nm missed the measured one by 4 percentage points in the median, but by 19 to 28 in copper, TiN and AuAl₂, and in an earlier test by 38 in VN."}, "notes": ["The spectrum is that of independent particles, without local fields or spin–orbit coupling. The free electrons' damping isn't calculated, but taken as 0.1 eV. The transitions between bands are smeared by 0.1 eV, and their lifetimes, which would smooth peaks and dips, are left out.", "A reflectance is a flat surface's at normal incidence, and the colour is that of its mirror reflection in daylight. They and ε are means over polarisations. The film is free-standing and has that mean ε, and the sunlight is AM1.5G. The sphere is far smaller than the wavelength, and a value for a range is a mean over photon energy. The dip is the lowest clear local minimum from 390 to 750 nm, and its place is only rough.", "The lowest plasmon is taken as the first energy at which ε₁ rises through zero with an ε₂ under 2, or under 5 if that zero is sharp. The strongest peak of energy loss can lie far higher. Over 8 eV ε₁ often grazes zero, so the plasmon can be many eV wide, and another zero could have counted. Its energy hasn't been tested against measurement.", "The remaining notes are on the crystal's structure and ground state.", "r²SCAN puts the magnetic metals Cr, Fe and Co too low in energy beside many of their compounds, so one that has been made can seem unstable, most of all where that element is among its competing phases."], "structure": {"cell": {"a": 4.037, "c": 6.52}, "sites": [["Nb", "1a", 0, 0, 0], ["Co", "1b", 0, 0, 0.5], ["Al", "1c", 0.5, 0.5, 0], ["Al", "4i", 0, 0.5, 0.3013]], "relaxed_in": "r²SCAN", "starting_structure": "a calculated one from the Alexandria database"}, "values": {"unscreened_plasma_energy_of_free_electrons_eV": 4.89, "least_unscreened_plasma_energy_over_polarisations_eV": 3.82, "polarisation_of_plasmon_and_onset": "across c", "lowest_plasmon_eV": 17.6, "interband_onset_eV": null, "reflectance_percent": {"450 nm": 43, "550 nm": 46, "633 nm": 50, "650 nm": 50}, "permittivity_at_633_nm": {"ε1": 1.9, "ε2": 17}, "dip_in_reflectance": {"wavelength_nm": 400, "reflectance_percent": 39}, "interband_ε2": {"0.5 eV": 40, "0.75 eV": 15, "1 eV": 13, "1.25 eV": 15, "1.5 eV": 14, "2 eV": 17, "3 eV": 12, "5 eV": 14}, "colour_CIELAB": {"L*": 74, "a*": 1, "b*": 4, "C*": 4}, "sunlight_absorbed_by_an_opaque_piece_percent": 46, "daylight_through_a_10_nm_film_percent": 29, "width_of_hyperbolic_range_eV": 0.0, "absorption_of_a_small_sphere_in_water_um2_per_um3": {"400 to 700 nm": 15, "700 to 1350 nm": 7.8}, "mean_interband_ε2_from_800_to_2500_nm": 16}, "ground_state": {"method": "r²SCAN", "program": "dft", "energy_above_hull_meV_per_atom": 93, "magnetic_order": "none"}, "notes_on_the_results": {"notes": ["The free electrons' plasma energy is 4.89 eV (5.3 across c and 3.8 along c). The plasmon is given for light polarised across c, where the crystal conducts best. That polarisation's ε₁ first rises through zero at 1.50 eV, but with an ε₂ of 13 that is too damped to count as a plasmon. The lowest zero that is sharp, or has little loss, is the plasmon at 17.60 eV.", "Up to 8 eV, the mean ε₂ of the transitions between bands has local peaks of 18 at 1.8 eV and 15 at 4.4 eV. For light polarised across c, the ε₂ of the transitions between bands is already over 1 at 0.3 eV, the lowest energy that is looked at, so no onset is given. A clear window, in which it stays under 1 just above the plasmon, is looked for only where the plasmon lies under 5 eV.", "At 633 nm, depending on the polarisation, it reflects 48% across c and 52% along c, a contrast of 4 points.", "The absorption of a small sphere of it in water has no strong, clear peak between 0.5 and 5 eV, but rises to 37 μm² per μm³ by 5 eV. The sphere's plasmon needs ε₁ near −3.5 and a small ε₂.", "From 4.42 eV to 5.25 eV, ε₁ is negative for one polarisation and positive for another, and that is the widest of several such stretches. But to count as hyperbolic it has to be larger in size than ε₂ in both, and no such range is 0.05 eV wide. Within that stretch it comes nearest at 5.05 eV, where ε is −1.5 + 13i across c and 1.8 + 16i along c."]}, "run_times": {"this_property": ["r²SCAN single point with independent-particle optics (7 atoms, 576 k-points, 66 bands, k·p interpolation between the k-points): 51 s on 4 vCPUs (Intel Xeon)."]}}